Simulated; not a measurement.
{"formula": "K3SbSe3", "space_group": "P2_13", "property": "surface energy and band edges", "of": {"face": "(2 1 0)", "termination": "half a plane of Se, with Sb at 0.53 Å, K at 0.61 Å, KSe at 0.74 Å, K at 1.71 Å, half a plane of Se at 1.88 Å and KSe2 at 2.15 Å beneath it as cut"}, "method": {"name": "r²SCAN+rVV10 on a slab", "program": "dft"}, "notes": ["The cut isn't flat, but goes round some atoms.", "The cut breaks 13.3 K–Se (3.24 to 3.53 Å) bonds per nm², for the two new faces together.", "The slab is bare and stoichiometric. A learned potential (PET-OMat) chose its cut and starting positions, from which r²SCAN+rVV10 relaxed it, with its middle held.", "The values leave out spin–orbit coupling.", "The remaining notes are on the crystal's structure and ground state.", "The gap in r²SCAN+rVV10 is typically 20 to 30% too narrow, by our tests."], "caution": "Some of these results are doubtful; see the notes after them.", "values": {"surface_energy_J_per_m2": null, "ionisation_energy_eV": null, "electron_affinity_eV": null}, "structure": {"cell": {"a": 9.711}, "sites": [["K", "4a", 0.0751, 0.0751, 0.0751], ["K", "4a", 0.3138, 0.3138, 0.3138], ["K", "4a", 0.8203, 0.8203, 0.8203], ["Sb", "4a", 0.5313, 0.5313, 0.5313], ["Se", "12b", 0.0023, 0.2215, 0.3936]], "relaxed_in": "r²SCAN+rVV10", "starting_structure": "a measured one from the Crystallography Open Database", "slab": {"atoms": 140, "thickness_A": 21.7, "surface_cell": {"a": 9.71, "b": 21.71, "gamma": 90.0}}}, "ground_state": {"method": "r²SCAN+rVV10", "program": "dft", "energy_above_hull_meV_per_atom": 0, "magnetic_order": "none"}, "notes_on_the_results": {"notes": ["More than 3.5 Å below the face, neighbouring atoms move 0.5 Å against each other as the slab relaxes, so it may no longer be a piece of this crystal. So its figures are unreliable, and none is given as a value."], "on_the_method": {"known_error": "None applies, since it gives no value."}}, "run_times": {"this_property": ["The learned potential PET-OMat, first guess at the structure, which DFT may not use (28 atoms): 18 s on 4 vCPUs (AMD EPYC).", "The learned potential PET-OMat, screening and relaxations of candidate slabs, 3 runs (at most 128 atoms): from 1.8 min (1 face) to 5.5 min (8 faces) on 16 vCPUs (AMD EPYC), summing to 9.4 min.", "r²SCAN+rVV10 relaxation in a fixed cell, 9 runs (cell with vacuum): from 41 s (56 atoms, 4 k-points, 5 steps) to 5.7 min (140 atoms, 2 k-points, 7 steps) on 16 vCPUs, summing to 27 min.", "r²SCAN+rVV10 relaxation in a fixed cell (84 atoms, 2 k-points, cell with vacuum, 6 steps): 6 s on one H100 GPU.", "r²SCAN+rVV10 single point, 13 runs (cell with vacuum): from 29 s (56 atoms, 2 k-points) to 2.9 min (140 atoms, 3 k-points) on 16 vCPUs, summing to 19 min.", "r²SCAN+rVV10 single point, 3 runs (28 atoms): from 24 s (3×3×3 k-mesh) to 56 s (24 k-points) on 4 vCPUs, summing to 2.1 min.", "r²SCAN+rVV10 single point (56 atoms, 6 k-points, cell with vacuum): 4 s on one H100 GPU.", "r²SCAN+rVV10 single point with band energies, 5 runs (cell with vacuum): from 3.3 min (84 atoms, 6 k-points, bands at 12 k-points) to 13 min (140 atoms, 3 k-points, bands at 9 k-points) on 16 vCPUs (Intel Xeon), summing to 39 min.", "r²SCAN+rVV10 single point with band energies (28 atoms, 3×3×3 k-mesh, bands at 1 k-point): 39 s on 4 vCPUs (Intel Xeon).", "HSE06 single point with band energies (28 atoms, 3×3×3 k-mesh, bands at 4 k-points): 3.2 min on 32 vCPUs (Intel Xeon).", "HSE06 single point, 4 runs (cell with vacuum): from 3.0 min (56 atoms, 2 k-points) to 14 min (84 atoms, 2 k-points) on 16 vCPUs (Intel Xeon), summing to 25 min.", "Together these used 34 vCPU-hours and 10 s of an H100.", "These runs were for 5 cuts of its faces together."]}}